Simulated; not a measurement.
{"formula": "SrCa3Sn2", "space_group": "Pmc2_1", "property": "electronic permittivity and Born charges", "method": {"name": "HSE06 perturbation theory, with the ions held, on the structure from r²SCAN", "program": "dft", "known_error": "In our tests of HSE06 on 19 crystals without moments, the electronic permittivity was typically 2% from the measured one, and at worst 35% too low."}, "notes": ["The structure's stability wasn't tested in HSE06.", "The values leave out spin–orbit coupling."], "caution": "Some of these results are doubtful; see the notes after them.", "structure": {"cell": {"a": 5.112, "b": 9.569, "c": 8.234}, "sites": [["Sr", "2a", 0, 0.0662, 0], ["Ca", "2a", 0, 0.3252, 0.3697], ["Ca", "2b", 0.5, 0.1828, 0.6722], ["Ca", "2b", 0.5, 0.4293, 0.0441], ["Sn", "2a", 0, 0.3606, 0.7614], ["Sn", "2b", 0.5, 0.144, 0.2793]], "relaxed_in": "r²SCAN", "starting_structure": "a calculated one from the Alexandria database"}, "values": {"electronic_permittivity": null, "refractive_index": null, "principal_refractive_indices": null, "birefringence": null, "reflectance_below_the_gap": null, "electronic_polarisability_Å3_per_formula_unit": null, "electronic_permittivity_tensor": null, "born_charges_e": null}, "ground_state": {"method": "r²SCAN", "program": "dft", "energy_above_hull_meV_per_atom": 6, "magnetic_order": "none"}, "notes_on_the_results": {"notes": ["The numbers that follow are only as calculated, and are too unsure to count as results. The response to a field didn't converge with the k-points of our usual mesh, and no finer one was run.", "Electronic permittivity ε∞, with the ions held: 12.06 along a, 12.59 along b and 13.03 along c, with a mean of 12.56. Well below the gap and above the vibrations, the mean gives a refractive index of 3.544, and the birefringence is 0.137.", "Born charges in e, as means over directions: Sr +2.16 (principal values +1.92, +2.23 and +2.33), Ca1 +1.63 (principal values +1.47, +1.66 and +1.78), Ca2 +1.69, Ca3 +2.27, Sn1 −3.84, Sn2 −3.91.", "Where the gap without exact exchange is narrow or closed, as it is here, HSE06's electronic permittivity can be far off.", "The remaining notes are on the crystal's structure and ground state.", "At its size, the gap in r²SCAN is typically 20 to 40% too narrow, by our tests, and can be under half the real one."]}, "run_times": {"this_property": ["HSE06 single point (12 atoms, 24 k-points): 46 s on 16 vCPUs (AMD EPYC).", "HSE06 DFPT permittivity and Born charges with their ground state (12 atoms, 24 k-points): 14 min on 32 vCPUs (AMD EPYC).", "Together these used 7.7 vCPU-hours."]}}